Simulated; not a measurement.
{"formula": "Sc6AlAs2", "space_group": "P-62m", "property": "relaxed structure and formation energy", "method": {"name": "r²SCAN", "program": "dft", "known_error": "On compounds other than oxides and halides in our tests, it missed measured formation enthalpies by 0.06 eV per atom and volumes by 1.6% on average. Its competing phases and elements may have used any of our builds. Put on one zero, their energies agreed within 0.13 meV per atom in nine of ten, but about one magnetic run in fifty ended in another state."}, "notes": ["A learned potential took the relaxation's first steps, and DFT finished it. No distortion of lower symmetry was looked for, except any that an order of spins or orbitals brings, so the crystal may be unstable against one.", "The hull is built from a list of measured and predicted phases of these elements, in the same method. Most of those were relaxed by a learned potential and then loosely by DFT, which in a few left the potential's cell as it was.", "In our tests the cohesive energies of 22 transition metals missed by 0.4 eV per atom on average, and a compound carries its elements' errors in proportion.", "The states at the Fermi level are averaged over about 0.1 eV.", "A label such as Sc1 counts that element's sites, in the structure's order.", "The formation energy is relative to hcp Sc (ferromagnetic in r²SCAN, unlike the real metal; the moments lower that metal by about 40 meV per Sc atom), fcc Al and black As (not its usual form).", "Our list of phases has no other structure of this formula, so none was compared.", "r²SCAN can give a metal moments that are too large, or that the real one lacks, and can choose the wrong order."], "values": {"formation_energy_eV_per_atom": -0.818, "energy_above_hull_meV_per_atom": 49, "cohesive_energy_eV_per_atom": 4.54, "band_gap_eV": 0.0, "states_at_fermi_level_per_eV_per_atom": 0.51, "unenhanced_sommerfeld_coefficient_mJ_per_K2_per_mol_of_atoms": 1.21, "density_g_per_cm3": 3.92, "volume_Å3_per_atom": 21.03, "magnetic_order": "ferromagnetic", "kind_of_order_is_decided_in_this_method": true, "net_moment_μB_per_formula_unit": 5.9, "dimensions_of_bonding": 3, "is_polar": false, "nearest_neighbours_Å": {"Sc–Al": 2.76, "Sc–As": 2.77}, "neighbours": {"Sc1": "4 As at 3.01 Å, 1 Al at 3.02 Å and 6 Sc (2 at 3.18 and 4 at 3.34 Å)", "Sc2": "2 Al at 2.76 Å, 2 As at 2.77 Å and 8 Sc (2 at 3.18, 2 at 3.19 and 4 at 3.34 Å)", "Al": "9 Sc (6 at 2.76 and 3 at 3.02 Å) [tricapped trigonal prism]", "As": "9 Sc (3 at 2.77 and 6 at 3.01 Å) [AsSc₉ tricapped trigonal prism]"}, "lowest_mixture_of_other_formulas": [{"formula": "Sc3As2", "space_group": "Pnma", "share_of_atoms": 0.556, "formation_energy_eV_per_atom": -1.324, "structure_is_from": "the Materials Project"}, {"formula": "Sc3Al", "space_group": "P6_3/mmc", "share_of_atoms": 0.444, "formation_energy_eV_per_atom": -0.295, "structure_is_from": "the Materials Project"}], "energy_above_that_mixture_meV_per_atom": 49}, "structure": {"cell": {"a": 7.292, "c": 4.111}, "sites": [["Sc", "3f", 0.4142, 0, 0], ["Sc", "3g", 0.7472, 0, 0.5], ["Al", "1a", 0, 0, 0], ["As", "2d", "1/3", "2/3", 0.5]], "relaxed_in": "r²SCAN", "before_relaxation": {"source": "a calculated one from the Alexandria database", "space_group": "P-62m", "cell": {"a": 7.438, "c": 3.922}, "sites": [["Sc", "3f", 0.4005, 0, 0], ["Sc", "3g", 0.7331, 0, 0.5], ["Al", "1a", 0, 0, 0], ["As", "2d", "1/3", "2/3", 0.5]]}}, "notes_on_the_results": {"notes": ["Through its 4 As, Sc1 shares edges with 8 Sc, and corners with 16 Sc (Sc–As–Sc 71 to 137°). Through its 2 As, Sc2 shares edges with 2 Sc, and corners with 12 Sc (Sc–As–Sc 71 to 137°). That count leaves out Al."]}, "run_times": {"relaxation_and_ground_state": ["The learned potential PET-MAD, first guess at the structure, which DFT may not use (9 atoms): 16 s on 4 vCPUs (AMD EPYC).", "r²SCAN single point, 7 runs: from 13 s (9 atoms, 360 k-points, light settings) to 76 s (9 atoms, 576 k-points, spin-polarised) on 4 vCPUs, summing to 4.9 min.", "r²SCAN single point, 11 runs (spin-polarised): from 19 s (9 atoms, 360 k-points, light settings) to 85 s (18 atoms, 288 k-points) on 16 vCPUs (AMD EPYC), summing to 6.9 min.", "r²SCAN relaxation, 6 runs (spin-polarised): from 16 s (9 atoms, 250 k-points, 7 steps) to 1.8 min (18 atoms, 135 k-points, 6 steps) on 16 vCPUs (AMD EPYC), summing to 6.0 min.", "r²SCAN relaxation (18 atoms, 120 k-points, spin-polarised, 7 steps): 12 min on 16 vCPUs (AMD EPYC).", "r²SCAN single point with band energies (9 atoms, 576 k-points, bands at 120 k-points, spin-polarised): 30 s on 16 vCPUs (AMD EPYC).", "Together these used 7.0 vCPU-hours."]}}